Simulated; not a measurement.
{"formula": "Hf2TiAu", "space_group": "P4/mmm", "property": "Bader charges", "method": {"name": "r²SCAN, with Bader's analysis of the density", "program": "our DFT code", "known_error": "In our tests on over 100 crystals, our DFT code's and VASP's mean charges of an element differed by 0.01 e in the median, and by about 0.3 e at most, in perchlorates, where our DFT code's match a calculation with all the electrons."}, "notes": ["A Bader charge is not an oxidation state: in a salt it's usually smaller, and in an alloy it also counts how the atoms share the space.", "Our own script averages the atoms' charges, and gives any maximum of the density on a bond between two like atoms of a non-metal or metalloid to those atoms.", "Electrons between the atoms, as in an electride, count as an atom's unless the density has a maximum there.", "The values leave out spin–orbit coupling."], "structure": {"cell": {"a": 3.138, "c": 7.912}, "sites": [["Hf", "2g", 0, 0, 0.2516], ["Ti", "1c", 0.5, 0.5, 0], ["Au", "1d", 0.5, 0.5, 0.5]], "relaxed_in": "r²SCAN", "starting_structure": "a calculated one from the Alexandria database"}, "values": {"mean_charges_e": {"Hf": 0.39, "Ti": 0.63, "Au": -1.42}, "mean_basin_volumes_Å3": {"Hf": 19.9, "Ti": 14.3, "Au": 23.9}}, "ground_state": {"method": "r²SCAN", "program": "our DFT code", "energy_above_hull_meV_per_atom": 85, "magnetic_order": "none"}, "run_times": {"this_property": ["Our DFT code, r²SCAN single point with Bader charges (4 atoms, 2,700 k-points): 31 s on 4 vCPUs (AMD EPYC)."]}}